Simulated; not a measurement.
{"formula": "In2VF6", "space_group": "P2_1/c", "property": "surface energy and band edges", "of": {"face": "(1 1 -1)", "termination": "2 In, with F at 0.24 Å beneath it as cut"}, "method": {"name": "r²SCAN on a slab", "program": "dft"}, "notes": ["The cut breaks 9.1 In–F (2.25 to 2.47 Å) and 3.0 In–In (3.04 Å) bonds per nm², for the two new faces together.", "The slab is bare and stoichiometric. A learned potential (PET-OMat) chose its cut and starting positions, from which r²SCAN relaxed it, with its middle held.", "The remaining notes are on the crystal's structure and ground state.", "r²SCAN can choose the wrong magnetic order, or give one to a crystal that really has none."], "caution": "Some of these results are doubtful; see the notes after them.", "values": {"surface_energy_J_per_m2": null, "ionisation_energy_eV": null, "electron_affinity_eV": null}, "structure": {"cell": {"a": 5.851, "b": 7.597, "c": 8.678, "beta": 127.64}, "sites": [["In", "4e", 0.2199, 0.0347, 0.7165], ["V", "2a", 0, 0, 0], ["F", "4e", 0.0531, 0.6393, 0.7022], ["F", "4e", 0.2571, 0.1733, 0.1866], ["F", "4e", 0.3291, 0.5989, 0.5148]], "relaxed_in": "r²SCAN", "starting_structure": "a calculated one from the Alexandria database", "slab": {"atoms": 180, "thickness_A": 23.1, "surface_cell": {"a": 11.53, "b": 12.08, "gamma": 71.4}}}, "ground_state": {"method": "r²SCAN", "program": "dft", "energy_above_hull_meV_per_atom": 93, "magnetic_order": "antiferromagnetic"}, "notes_on_the_results": {"notes": ["More than 3.5 Å below the face, neighbouring atoms move 1.7 Å against each other as the slab relaxes, so it may no longer be a piece of this crystal. The relaxed slab lies lower in energy than the crystal. So its figures are unreliable, and none is given as a value.", "In r²SCAN+U (U = 1 eV on V) the crystal has a gap of 0.45 eV. Here it's relaxed and cut without the U, which our slabs keep only for closed shells, or for magnets with a clear gap. The slab's d or f electrons may still have settled in other orbitals than the crystal's, which isn't checked directly.", "The remaining notes are on the crystal's structure and ground state.", "Without a U, the gap in r²SCAN of a compound with moments on an open d shell can be several times too narrow."], "on_the_method": {"known_error": "None applies, since it gives no value."}}, "run_times": {"this_property": ["The learned potential PET-OMat, first guess at the structure, which DFT may not use (36 atoms): 9 s on 4 vCPUs (AMD EPYC).", "The learned potential PET-OMat, screening and relaxations of candidate slabs, 5 runs: from 11 s (at most 96 atoms) to 16 min (at most 200 atoms, 8 faces) on 16 vCPUs (AMD EPYC), summing to 31 min.", "r²SCAN single point, 14 runs (spin-polarised): from 31 s (36 atoms, 60 k-points) to 71 min (108 atoms, 40 k-points, cell with vacuum) on 16 vCPUs, summing to 3.3 h.", "r²SCAN single point, 2 runs (spin-polarised, cell with vacuum): 21 min (108 atoms, 40 k-points) and 32 min (144 atoms, 25 k-points) on 32 vCPUs (Intel Xeon).", "r²SCAN relaxation in a fixed cell, 6 runs (spin-polarised, cell with vacuum): from 4.7 min (108 atoms, 12 k-points, 6 steps) to 53 min (72 atoms, 20 k-points, 16 steps) on 16 vCPUs, summing to 2.0 h.", "r²SCAN relaxation in a fixed cell (180 atoms, 12 k-points, spin-polarised, cell with vacuum, 35 steps): 88 min on 32 vCPUs (Intel Xeon).", "r²SCAN single point with band energies, 3 runs (spin-polarised): from 14 s (36 atoms, 18 k-points, bands at 1 k-point) to 66 min (180 atoms, 25 k-points, bands at 14 k-points, cell with vacuum) on 16 vCPUs, summing to 68 min.", "HSE06 single point with band energies, 3 runs (36 atoms, 18 k-points, spin-polarised): from 2.6 min to 3.5 min (both of those: bands at 1 k-point) on 32 vCPUs (Intel Xeon), summing to 8.8 min.", "PBEsol+U single point, 2 runs (36 atoms, 6 k-points, spin-polarised): 10 to 42 s each on 4 vCPUs.", "PBEsol+U search for the lowest filling of the orbitals (36 atoms, 6 k-points, spin-polarised, light settings): 2.0 min on 4 vCPUs (AMD EPYC).", "Together these used 191 vCPU-hours.", "These runs were for 4 cuts of its faces together."]}}